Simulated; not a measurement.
{"formula": "NaNbO2", "space_group": "P6_3/mmc", "property": "dielectric response", "method": {"name": "r²SCAN perturbation theory, at 0 K", "program": "dft", "known_error": "In our tests against measurements, in r²SCAN, electronic permittivities over 5, in transition metals' compounds, were typically 16% too high (12 crystals), and static ones under 20 in those compounds were 13% off (10, mostly measured at room temperature)."}, "notes": ["The indices and the reflectance, at normal incidence, hold well below the gap and above the vibrations, and the polarisability is by Clausius and Mossotti's relation. A single permittivity is a mean over directions, and the single index and the reflectance follow from the mean electronic permittivity. The principal indices are listed lowest first, and the birefringence is their spread.", "Tensors have x along a and y in the plane of a and b, and a Born tensor is that of the atom at its site's listed position, with a row for each direction of the field.", "The listed frequencies are harmonic, at Γ and transverse, with each degenerate set given once. Stability away from Γ wasn't calculated.", "The remaining notes are on the crystal's structure and ground state.", "The gap in r²SCAN is typically 20 to 30% too narrow, by our tests."], "caution": "Some of these results are doubtful; see the notes after them.", "structure": {"cell": {"a": 2.957, "c": 11.507}, "sites": [["Na", "2a", 0, 0, 0], ["Nb", "2c", "1/3", "2/3", 0.25], ["O", "4f", "1/3", "2/3", 0.6367]], "relaxed_in": "r²SCAN", "starting_structure": "a measured one from the Crystallography Open Database"}, "values": {"static_permittivity": 10.7, "electronic_permittivity": 7.78, "ionic_permittivity": 2.88, "refractive_index": 2.79, "principal_refractive_indices": [1.819, 3.164, 3.164], "birefringence": 1.345, "reflectance_below_the_gap": 0.223, "electronic_polarisability_Å3_per_formula_unit": 7.21, "static_permittivity_tensor": [[13.2, 0, 0], [0, 13.2, 0], [0, 0, 5.51]], "electronic_permittivity_tensor": [[10.0, 0, 0], [0, 10.0, 0], [0, 0, 3.31]], "born_charges_e": [{"site": "Na", "mean": 1.15, "tensor": [[0.95, 0, 0], [0, 0.94, 0], [0, 0, 1.57]]}, {"site": "Nb", "mean": 2.25, "tensor": [[2.71, 0, 0], [0, 2.71, 0], [0, 0, 1.32]]}, {"site": "O", "mean": -1.7, "tensor": [[-1.83, 0, 0], [0, -1.83, 0], [0, 0, -1.44]]}], "infrared_active_frequencies_cm-1": [193, 310, 451, 629], "permittivity_that_each_adds": [0.2, 0.48, 1.95, 0.25], "other_optical_frequencies_cm-1": [79, 142, 172, 316, 423, 427, 448, 638, 652, 698], "highest_polar_longitudinal_frequency_cm-1": 704}, "ground_state": {"method": "r²SCAN", "program": "dft", "energy_above_hull_meV_per_atom": 0, "magnetic_order": "none"}, "notes_on_the_results": {"notes": ["The k-mesh may be coarse for the vibrations. It wasn't refined further, since a small error in their forces would change the static permittivity by under 4%.", "Of the 2.88 that the ions add to the mean permittivity, 1.95 comes from the vibration at 451 cm⁻¹ (kinetic energy 78% O and 20% Nb), 0.48 from that at 310 cm⁻¹ (84% Na and 12% Nb) and 0.25 from that at 629 cm⁻¹ (75% O and 25% Nb). The lowest vibration that adds 0.1 or more is at 193 cm⁻¹ (82% Na and 17% Nb), and adds 0.20. The polar vibrations' mean frequency, weighted by what each adds and taken over inverse squares, is 374 cm⁻¹.", "The lowest optical vibration's kinetic energy is 79% Nb and 21% O, and the highest one's 79% O and 21% Nb.", "The structure's symmetry forbids piezoelectricity."]}, "run_times": {"this_property": ["r²SCAN DFPT Γ-point phonons, permittivity and Born charges with their ground state (8 atoms, 243 k-points, further k-points of its own for the field's response): 12 s on 16 vCPUs (AMD EPYC)."]}}